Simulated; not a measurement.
{"formula": "PuVCl5", "space_group": "P2_1/m", "property": "electric field gradients and quadrupole couplings", "method": {"name": "r²SCAN+U+rVV10 (U = 1 eV on V)", "program": "dft", "known_error": "In our tests on 74 crystals, none a known magnet or with a U, 83 quadrupole couplings lay typically 10% from the measured ones, but small ones can be far off, and in four salts with nearly degenerate d orbitals Fe's Mössbauer splittings were mostly 1.6 to 3 times too large."}, "notes": ["The gradients are for atoms at rest. Vzz is the tensor's principal value of largest size. A coupling is the size of eQVzz/h, for the isotope's tabulated quadrupole moment Q (Stone, IAEA, INDC(NDS)-0833, 2021). A site's number counts its element's sites in the structure's order.", "Spin–orbit coupling is left out, which can move the gradients at and beside Pu. In our tests it moved some heavy elements' by next to nothing, and Bi's in Bi₂Se₃ by over half.", "The gradients are those of the magnetic state, whose order, uneven filling of the orbitals or slight distortion can give a site a gradient or an asymmetry that the structure's symmetry forbids. Where it makes a site's atoms differ, the largest is given. An NQR line leaves out the hyperfine field of that order, which would split it.", "The remaining notes are on the crystal's structure and ground state.", "A partly filled 5f shell has several states in r²SCAN, and a calculation can end in one that is up to 0.1 eV per atom above the lowest, with another gap and another ranking of the magnetic orders.", "r²SCAN puts the filled 5f levels of plutonium too high and the empty ones too low, so the real gap may be much wider than r²SCAN's, as it was by 1.5 to 2 eV in our tests of three dioxides.", "r²SCAN+U+rVV10 can choose the wrong magnetic order, or give one to a crystal that really has none."], "caution": "Some of these results are doubtful; see the notes after them.", "values": {"sites": {"Pu": {"Vzz_1e21_V_per_m2": null}, "V": {"Vzz_1e21_V_per_m2": 0.79, "asymmetry": 0.76, "isotope": "51V", "quadrupole_coupling_size_MHz": 0.993, "highest_NQR_line_MHz": 0.2}, "Cl1": {"Vzz_1e21_V_per_m2": -3.29, "asymmetry": 0.71, "Vzz_axis": "at 74° to its shortest bond (to Pu)", "isotope": "35Cl", "quadrupole_coupling_size_MHz": 6.5, "highest_NQR_line_MHz": 3.51}, "Cl2": {"Vzz_1e21_V_per_m2": -3.09, "asymmetry": 0.72, "Vzz_axis": "at 82° to its shortest bond (to V)", "isotope": "35Cl", "quadrupole_coupling_size_MHz": 6.11, "highest_NQR_line_MHz": 3.31}, "Cl3": {"Vzz_1e21_V_per_m2": 3.65, "asymmetry": 0.86, "Vzz_axis": "along b", "isotope": "35Cl", "quadrupole_coupling_size_MHz": 7.22, "highest_NQR_line_MHz": 4.03}, "Cl4": {"Vzz_1e21_V_per_m2": -4.54, "asymmetry": 0.25, "Vzz_axis": "at 84° to its shortest bond (to Pu)", "isotope": "35Cl", "quadrupole_coupling_size_MHz": 8.96, "highest_NQR_line_MHz": 4.53}, "Cl5": {"Vzz_1e21_V_per_m2": 1.95, "asymmetry": 0.97, "isotope": "35Cl", "quadrupole_coupling_size_MHz": 3.84, "highest_NQR_line_MHz": 2.2}}}, "structure": {"cell": {"a": 6.97, "b": 3.819, "c": 13.55, "beta": 94.33}, "sites": [["Pu", "2e", 0.1551, 0.25, 0.1453], ["V", "2e", 0.6056, 0.25, 0.6008], ["Cl", "2e", 0.1191, 0.25, 0.9236], ["Cl", "2e", 0.2868, 0.25, 0.5052], ["Cl", "2e", 0.4937, 0.25, 0.2937], ["Cl", "2e", 0.603, 0.25, 0.9103], ["Cl", "2e", 0.9184, 0.25, 0.7026]], "relaxed_in": "r²SCAN+U+rVV10 (U = 1 eV on V)", "starting_structure": "a calculated one from the Alexandria database"}, "ground_state": {"method": "r²SCAN+U+rVV10", "program": "dft", "energy_above_hull_meV_per_atom": 49, "magnetic_order": "antiferromagnetic"}, "notes_on_the_results": {"notes": ["In 10²¹ V/m², Vzz comes out as +21.4 (asymmetry 0.78) at Pu. That isn't given as a value, since the f shell may be partly filled, and this calculation can't be relied on for which of its orbitals are filled.", "By Löwdin's projections, Cl1's p orbital along the axis of Vzz holds 1.82 electrons, and the two across it 1.76 each on average; Cl3's p orbital along the axis of Vzz holds 1.80 electrons, and the two across it 1.85 each on average; Cl4's p orbital along the axis of Vzz holds 1.81 electrons, and the two across it 1.75 each on average. These counts move charge from anions to cations, so they compare only between sites with like neighbours, and to about 0.03 electron. In our tests an imbalance of under 0.2 electron followed the gradient poorly.", "Where the asymmetry is near 1, Vzz's sign and axis say little.", "The remaining notes are on the crystal's structure and ground state.", "The ground state's moments on plutonium are the spins alone, without the orbital moments that spin–orbit coupling brings. The real moments on plutonium, and their order, may be quite different, or they may vanish."]}, "run_times": {"this_property": ["r²SCAN+U+rVV10 single point with electric field gradients (28 atoms, 56 k-points, spin-polarised): 4.8 min on 16 vCPUs (Intel Xeon).", "r²SCAN+U+rVV10 single point (28 atoms, 56 k-points, spin-polarised): 3.5 min on 16 vCPUs (Intel Xeon).", "Together these used 2.2 vCPU-hours."]}}